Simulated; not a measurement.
{"material": "amorphous SiO₂/largely crystalline HfO₂ with an oxide layer of 75% P and 25% Y", "family": "dipole layers between amorphous silica and largely crystalline hafnia", "design": {"dopant": "P", "codopant": "Y", "share": 25}, "added_cations_1e14_per_cm2": {"P": 5.44, "Y": 1.81}, "method": "Learned potentials made this structure. NEP89 quenched the two films, and PET-MAD relaxed them, and then, with every mass set to 25 u, melted the middle of the stack at 5000 K, held it at 3200 K for 4.5 ps, cooled it to 1400 K in 9 ps and then to 100 K, and relaxed it. r²SCAN at 500 eV (PAW, Γ point, dipole correction) then relaxed it for up to 12 steps, towards 0.12 eV/Å. Atoms tagged 0 stayed where the potentials put them, and those tagged 2 moved as one body. The undoped stacks' and crystalline oxides' values were calculated beforehand in the DFT code, with the same PAW files. A threshold shift is the vacuum step of a blank, which is the same stack with a layer of HfO₂, less this stack's. Each film's order is measured by the strongest Bragg peak of its outermost 12 cations, which is 1 in a perfect crystal. With only that many atoms, even a glass has a sizeable peak by chance. They are mostly atoms that are held during the melt, so either film can be less ordered nearer the layer. A cell counts only if a chain of bonds to oxygen joins the silica to the hafnia. By our own rule, a bond is within 1.25 times the sum of two covalent radii, or 3.1 Å for Ag, Cd, Hg, Tl, Pb, Bi and Po. This test wasn't applied to the blank's cells, or to those of the check against measurements. In trials with P alone, no chain of bonds joined the silica to the hafnia in 3 of 16 cells. The shift of such a cell is that of two separate faces with the oxide between them, and not of a bonded gate stack.", "check_against_measurements": "This method missed its check: for six elements, differences between mean shifts were 0.32 V off, where 0.25 was allowed and predicting no change gives 0.44. That supports a large change's direction, and not its size. The other quantities are unchecked. No measured shift was compared for P. Measured with Y alone, in other stacks: −0.14 V for 0.1 nm of its oxide, and −0.22 V for 0.7 nm (Zheng et al., IEEE Transactions on Electron Devices, 2022).", "limits": "There is no silicon channel, gate metal or fixed charge, and the layer was put at the interface by hand. The potentials have no explicit long-range electrostatics. PET-MAD's energies favour large dipoles more than r²SCAN's do, so it probably exaggerates differences between layers. The slab's free faces can set its gap. The melt's height is fixed by an assumed volume for each oxide, which the added thickness mostly repeats.", "zero_of_the_shifts": "The blank only adds HfO₂ to HfO₂, which should shift nothing, yet its vacuum step lies 0.26 ± 0.05 V from that of the stack with no layer, for an unknown cause. So the zero of these shifts is unsure by about that much, and those from the blank were mostly more negative than the measured ones.", "threshold_shift_of_all_cells_V": {"mean": -0.42, "standard_error": 0.111, "cells": 114, "mean_from_the_stack_with_no_layer": -0.139}, "r2SCAN": {"vacuum_step_hafnia_less_silica_eV": -0.218, "slab_gap_eV": 4.28, "highest_filled_state_shares": {"O": 0.95, "Si": 0.0, "Hf": 0.03, "P": 0.01, "Y": 0.01}, "lowest_empty_state_shares": {"O": 0.71, "Si": 0.28, "Hf": 0.0, "P": 0.0, "Y": 0.0}, "threshold_shift_V": -1.643, "largest_force_left_eV_per_angstrom": 0.056, "dopants": {"P": {"effective_coordination_number": 3.87, "oxygen_bond_angstrom": 1.539, "share_of_its_oxygens_on_Si": 0.1, "share_of_its_oxygens_on_Hf": 0.38}, "Y": {"effective_coordination_number": 4.29, "oxygen_bond_angstrom": 2.211, "share_of_its_oxygens_on_Si": 0.0, "share_of_its_oxygens_on_Hf": 0.2}}, "strongest_Bragg_peak_of_the_outermost": {"Hf": 1.0, "Si": 0.53}, "fewest_bonds_to_cut_to_part_the_films": 2, "Si_O_Si_bridges": 47, "oxygens_on_one_Si": 2, "O_O_bonds": 0}, "structure_from_the_learned_potentials": {"cell_angstrom": [10.5, 10.5, 30.0], "elements": "O O O O Si O Si O O O O O Si O O Si Si Si O Si Si O O O Si O Si O O Si O O O Si O O O O O Si Si O O Si O O O O O Si Si O O O O O O Si Si O Si O O O Si Si O O Si O O Si O Hf Hf O O O O O O O O O O O O Hf O O Hf Hf O O O Hf Hf O O Hf O Hf Hf O Hf Hf Hf Hf O O Hf O Hf O O O O O O O O O O Hf O O O O Hf Hf Hf Hf O O O O Hf O Hf O O Hf O O O O O O O O O P O O P O Y O O P O O O O P Y P P O O", "tags": "01001111001000010100011011110001001000001110110010001011111100011010110121211222221112211222122211121112112111222212111121112122211212222221211111111111111111111111111111", "positions_angstrom": [[7.958, 3.794, 7.638], [6.078, 8.476, 10.052], [5.118, 6.359, 5.338], [9.864, 5.05, 6.087], [2.886, 9.728, 9.519], [0.818, 2.823, 9.817], [3.526, 4.509, 10.998], [6.314, 10.045, 12.096], [9.252, 0.925, 7.789], [0.346, 1.408, 5.656], [5.057, 4.309, 11.42], [6.62, 9.999, 7.652], [1.799, 3.466, 8.6], [5.679, 4.941, 7.427], [5.818, 0.955, 5.479], [0.236, 7.689, 12.055], [1.825, 1.175, 6.334], [5.989, 8.492, 11.689], [1.164, 7.209, 6.545], [4.845, 2.131, 6.03], [5.746, 4.946, 5.794], [6.635, 3.573, 9.673], [6.742, 2.235, 11.867], [1.703, 10.051, 6.339], [0.914, 1.324, 10.456], [4.589, 7.906, 12.308], [8.131, 6.35, 11.755], [7.567, 4.821, 11.932], [5.318, 7.782, 7.667], [0.31, 5.913, 7.119], [3.46, 8.271, 5.993], [2.809, 3.832, 12.347], [8.858, 8.914, 8.818], [5.643, 9.071, 8.601], [2.845, 8.804, 10.812], [2.117, 8.838, 8.418], [7.311, 4.863, 5.329], [4.976, 3.59, 5.278], [1.847, 2.175, 7.622], [2.095, 8.552, 6.82], [9.416, 7.496, 9.385], [10.397, 9.168, 12.613], [7.734, 0.519, 10.075], [9.296, 1.217, 6.16], [9.573, 6.612, 12.5], [3.104, 3.871, 9.547], [4.357, 10.012, 8.919], [9.771, 6.56, 8.144], [8.289, 6.647, 10.176], [6.4, 3.652, 8.111], [5.002, 7.804, 6.067], [8.697, 2.614, 5.584], [0.155, 7.717, 10.423], [8.28, 0.032, 5.61], [10.284, 0.273, 9.985], [8.677, 0.654, 12.579], [3.236, 6.093, 10.909], [8.958, 0.026, 9.104], [7.346, 0.738, 11.655], [4.365, 9.298, 15.914], [6.719, 10.214, 6.014], [3.318, 1.574, 5.756], [5.481, 2.404, 7.54], [0.729, 1.229, 12.093], [10.198, 0.237, 12.88], [8.514, 4.124, 6.141], [2.313, 0.668, 9.964], [6.064, 8.851, 5.39], [6.54, 3.725, 11.259], [7.091, 7.466, 12.32], [1.253, 4.799, 7.851], [3.126, 7.504, 11.702], [6.19, 2.466, 22.899], [9.035, 9.308, 20.561], [7.655, 2.464, 24.291], [10.484, 9.351, 19.15], [9.805, 4.24, 20.909], [0.937, 5.967, 22.902], [0.938, 9.471, 22.898], [0.94, 2.47, 22.908], [8.913, 9.48, 22.701], [3.701, 7.72, 24.658], [7.102, 2.825, 19.753], [5.59, 4.411, 17.308], [1.614, 6.019, 19.156], [6.507, 4.212, 24.721], [3.664, 9.481, 22.702], [0.983, 0.678, 19.265], [4.613, 2.411, 19.045], [3.7, 4.218, 24.668], [5.077, 7.715, 23.192], [7.66, 5.964, 24.29], [8.349, 7.496, 18.625], [1.262, 7.719, 24.711], [8.916, 2.468, 22.709], [5.071, 0.717, 23.191], [5.668, 4.236, 19.214], [2.146, 3.822, 14.701], [6.406, 1.35, 17.169], [10.321, 0.72, 23.193], [4.909, 0.837, 21.06], [6.03, 7.514, 19.454], [3.615, 9.573, 20.509], [6.513, 7.715, 24.717], [3.154, 6.049, 20.629], [6.036, 0.964, 19.312], [7.66, 9.468, 24.287], [3.33, 2.506, 20.63], [10.146, 0.682, 21.039], [2.324, 0.685, 20.86], [2.41, 5.967, 24.287], [6.187, 9.466, 22.902], [2.408, 2.468, 24.296], [8.947, 4.219, 24.665], [1.984, 2.47, 19.067], [1.256, 0.717, 24.72], [4.523, 6.025, 19.226], [7.528, 7.973, 20.826], [2.361, 7.955, 20.42], [6.962, 5.635, 19.929], [8.947, 0.716, 24.666], [10.098, 7.598, 21.087], [4.674, 4.157, 21.075], [8.778, 6.15, 20.543], [6.504, 0.717, 24.717], [2.496, 9.856, 18.723], [3.698, 0.72, 24.664], [1.259, 4.221, 24.722], [10.325, 7.72, 23.189], [8.842, 2.294, 20.536], [1.513, 7.984, 18.49], [10.324, 4.216, 23.197], [7.827, 0.41, 20.044], [8.914, 5.97, 22.705], [8.952, 7.721, 24.658], [3.667, 5.964, 22.705], [2.409, 9.471, 24.286], [3.665, 2.472, 22.71], [5.072, 4.213, 23.196], [2.121, 4.225, 20.809], [6.188, 5.963, 22.906], [0.801, 4.137, 19.192], [4.78, 7.75, 21.08], [7.482, 3.224, 15.67], [5.306, 9.563, 19.254], [8.699, 1.076, 16.141], [10.026, 2.359, 18.985], [2.691, 2.063, 16.398], [10.448, 7.284, 17.24], [4.666, 6.831, 15.37], [3.577, 1.898, 13.82], [3.413, 3.4, 13.754], [1.745, 7.332, 12.572], [0.255, 2.527, 15.662], [1.712, 3.148, 16.069], [9.52, 5.405, 18.623], [6.253, 5.247, 15.628], [1.374, 4.179, 17.091], [8.27, 6.124, 16.466], [10.241, 1.055, 15.884], [4.62, 4.158, 14.21], [3.06, 7.624, 17.2], [6.503, 1.063, 14.78], [0.452, 0.411, 17.005], [9.134, 6.592, 17.609], [4.443, 0.87, 15.633], [7.24, 1.77, 15.902], [4.414, 7.848, 16.472], [10.466, 0.375, 14.512], [5.631, 7.695, 17.432]]}, "structure_after_r2SCAN": {"cell_angstrom": [10.5, 10.5, 30.0], "elements": "O O O O Si O Si O O O O O Si O O Si Si Si O Si Si O O O Si O Si O O Si O O O Si O O O O O Si Si O O Si O O O O O Si Si O O O O O O Si Si O Si O O O Si Si O O Si O O Si O Hf Hf O O O O O O O O O O O O Hf O O Hf Hf O O O Hf Hf O O Hf O Hf Hf O Hf Hf Hf Hf O O Hf O Hf O O O O O O O O O O Hf O O O O Hf Hf Hf Hf O O O O Hf O Hf O O Hf O O O O O O O O O P O O P O Y O O P O O O O P Y P P O O", "tags": "01001111001000010100011011110001001000001110110010001011111100011010110121211222221112211222122211121112112111222212111121112122211212222221211111111111111111111111111111", "positions_angstrom": [[7.958, 3.794, 7.638], [6.098, 8.469, 10.031], [5.118, 6.359, 5.338], [9.864, 5.05, 6.087], [2.877, 9.751, 9.515], [0.817, 2.84, 9.807], [3.487, 4.621, 10.884], [6.252, 10.082, 12.03], [9.252, 0.925, 7.789], [0.346, 1.408, 5.656], [4.957, 4.274, 11.42], [6.62, 9.999, 7.652], [1.799, 3.466, 8.6], [5.679, 4.941, 7.427], [5.818, 0.955, 5.479], [0.234, 7.686, 12.05], [1.825, 1.175, 6.334], [5.981, 8.517, 11.664], [1.164, 7.209, 6.545], [4.845, 2.131, 6.03], [5.746, 4.946, 5.794], [6.6, 3.651, 9.669], [6.708, 2.261, 11.803], [1.703, 10.051, 6.339], [0.896, 1.336, 10.442], [4.589, 7.918, 12.257], [8.111, 6.369, 11.762], [7.478, 4.869, 11.928], [5.318, 7.782, 7.667], [0.31, 5.913, 7.119], [3.46, 8.271, 5.993], [2.527, 4.101, 12.123], [8.858, 8.914, 8.818], [5.643, 9.071, 8.601], [2.808, 8.887, 10.844], [2.117, 8.838, 8.418], [7.311, 4.863, 5.329], [4.976, 3.59, 5.278], [1.847, 2.175, 7.622], [2.095, 8.552, 6.82], [9.407, 7.494, 9.388], [10.414, 9.172, 12.612], [7.678, 0.539, 9.996], [9.296, 1.217, 6.16], [9.563, 6.614, 12.484], [3.126, 3.91, 9.458], [4.357, 10.012, 8.919], [9.771, 6.56, 8.144], [8.28, 6.65, 10.178], [6.4, 3.652, 8.111], [5.002, 7.804, 6.067], [8.697, 2.614, 5.584], [0.144, 7.727, 10.415], [8.28, 0.032, 5.61], [10.26, 0.286, 9.976], [8.626, 0.631, 12.446], [3.309, 6.218, 10.723], [8.938, 0.026, 9.096], [7.281, 0.764, 11.574], [3.874, 9.694, 15.637], [6.719, 10.214, 6.014], [3.318, 1.574, 5.756], [5.481, 2.404, 7.54], [0.698, 1.232, 12.067], [10.134, 0.241, 12.815], [8.514, 4.124, 6.141], [2.29, 0.697, 9.911], [6.064, 8.851, 5.39], [6.47, 3.761, 11.256], [7.096, 7.518, 12.311], [1.253, 4.799, 7.851], [3.124, 7.542, 11.656], [5.537, 2.836, 22.565], [8.407, 9.662, 20.219], [7.002, 2.834, 23.957], [9.906, 9.722, 18.86], [9.172, 4.622, 20.584], [0.284, 6.337, 22.568], [0.284, 9.841, 22.564], [0.286, 2.84, 22.574], [8.26, 9.85, 22.367], [3.048, 8.09, 24.324], [6.455, 3.193, 19.496], [4.951, 4.696, 16.965], [1.036, 6.399, 18.794], [5.854, 4.582, 24.387], [3.011, 9.851, 22.368], [0.36, 1.071, 18.993], [4.001, 2.739, 18.685], [3.046, 4.588, 24.334], [4.424, 8.085, 22.858], [7.006, 6.333, 23.956], [7.769, 7.958, 18.314], [0.609, 8.089, 24.377], [8.262, 2.837, 22.375], [4.418, 1.087, 22.857], [5.048, 4.597, 18.877], [1.674, 4.189, 14.418], [6.022, 1.711, 16.926], [9.668, 1.09, 22.859], [4.295, 1.194, 20.727], [5.413, 7.879, 19.123], [3.004, 9.95, 20.175], [5.859, 8.084, 24.383], [2.539, 6.417, 20.287], [5.449, 1.327, 19.02], [7.006, 9.838, 23.954], [2.712, 2.879, 20.292], [9.518, 1.058, 20.715], [1.716, 1.062, 20.554], [1.756, 6.337, 23.954], [5.533, 9.836, 22.568], [1.755, 2.838, 23.962], [8.294, 4.588, 24.331], [1.362, 2.856, 18.753], [0.602, 1.086, 24.386], [3.914, 6.39, 18.885], [6.894, 8.316, 20.516], [1.746, 8.332, 20.089], [6.372, 6.007, 19.492], [8.293, 1.086, 24.332], [9.47, 7.96, 20.751], [4.043, 4.529, 20.722], [8.146, 6.524, 20.234], [5.851, 1.087, 24.383], [1.903, 10.255, 18.408], [3.044, 1.09, 24.33], [0.606, 4.59, 24.388], [9.671, 8.089, 22.855], [8.216, 2.672, 20.22], [0.927, 8.382, 18.17], [9.67, 4.586, 22.863], [7.229, 0.779, 19.724], [8.261, 6.339, 22.371], [8.298, 8.091, 24.324], [3.014, 6.334, 22.371], [1.755, 9.841, 23.952], [3.011, 2.842, 22.376], [4.418, 4.583, 22.862], [1.492, 4.608, 20.481], [5.535, 6.332, 22.572], [0.18, 4.53, 18.874], [4.154, 8.122, 20.737], [7.051, 3.646, 15.478], [4.702, 9.924, 18.887], [8.208, 1.397, 15.596], [9.396, 2.77, 18.682], [2.12, 2.443, 16.152], [9.864, 7.728, 16.907], [4.033, 7.233, 15.007], [3.193, 2.259, 13.699], [3.006, 3.748, 13.592], [1.749, 7.287, 12.507], [-0.236, 2.827, 15.222], [1.151, 3.509, 15.756], [8.939, 5.852, 18.306], [5.687, 5.719, 15.424], [0.714, 4.534, 16.741], [7.692, 6.574, 16.175], [9.759, 1.385, 15.601], [4.158, 4.579, 14.039], [2.499, 8.043, 16.884], [5.919, 1.566, 14.532], [-0.158, 0.893, 16.857], [8.558, 7.046, 17.312], [3.952, 1.284, 15.562], [6.761, 2.195, 15.621], [3.84, 8.227, 16.137], [10.234, 0.485, 14.436], [5.076, 7.963, 17.061]]}, "notes_on_the_results": {"note": "This is one small cell. Its step scatters from cell to cell by 0.6 to 1.2 V, depending on the layer, so only the mean of many is a prediction. A state's shares are as the DFT code divides it among the atoms, and another division would give other shares. In 26 of the 114 cells in the mean, cutting 3 bonds or fewer would part the two films. The other 88 have a mean shift of −0.44 ± 0.13 V."}, "run_times": ["melt and quench of 2 cells with the learned potential PET-MAD, 64 runs (170 atoms): 2,610 to 5,539 s each on 4 vCPUs (AMD EPYC, Intel Xeon).", "r²SCAN relaxation, 128 runs (170 atoms): 126 to 662 s each on 16 vCPUs (AMD EPYC, Intel Xeon).", "HSE06 single point, 3 runs (170 atoms): 481 to 887 s each on 16 vCPUs (AMD EPYC, Intel Xeon)."]}